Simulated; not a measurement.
{"formula": "CeZrV2O6", "space_group": "R3", "property": "relaxed structure and formation energy", "method": {"name": "r²SCAN+U (U = 1 eV on Ce and 1 eV on V)", "program": "dft", "known_error": "On oxides and halides of Ce and uranium in our tests, it missed measured formation enthalpies by 0.04 eV per atom on average."}, "notes": ["A learned potential took the relaxation's first steps, and DFT finished it. No distortion of lower symmetry was looked for, except any that an order of spins or orbitals brings, so the crystal may be unstable against one.", "The hull is built from a list of measured and predicted phases of these elements, in the same method. Most of those were relaxed by a learned potential and then loosely by DFT, which in a few left the potential's cell as it was.", "The energies of the metals with a U, and of O₂, F₂ and Cl₂, each have a shift that is fitted to measured formation enthalpies.", "A label such as V1 counts that element's sites, in the structure's order.", "Our list of phases has no other structure of this formula, so none was compared.", "The electrons with a U may settle in several states, and this is the lowest that a search found in this cell. The moment on Ce is the spin alone, without the orbital moment, which opposes the spin and is usually larger.", "Its gap is called direct or indirect in the zone of the magnetic cell, which is twice as large as the crystal's primitive cell and folds its bands.", "In our tests on oxides, the gap in r²SCAN with a U missed measured ones by 0.5 eV on average, and was about as often too wide as too narrow.", "r²SCAN+U can choose the wrong magnetic order, or give one to a crystal that really has none."], "structure": {"cell": {"a": 5.428, "c": 14.36}, "sites": [["Ce", "3a", 0, 0, 0], ["Zr", "3a", 0, 0, 0.4813], ["V", "3a", 0, 0, 0.2732], ["V", "3a", 0, 0, 0.7781], ["O", "9b", 0.0148, 0.3133, 0.8654], ["O", "9b", 0.0188, 0.5982, 0.0414]], "relaxed_in": "r²SCAN+U (U = 1 eV on Ce and 1 eV on V)", "before_relaxation": {"source": "a calculated one from the Alexandria database", "space_group": "R3", "cell": {"a": 5.492, "c": 14.701}, "sites": [["Ce", "3a", 0, 0, 0], ["Zr", "3a", 0, 0, 0.4933], ["V", "3a", 0, 0, 0.2885], ["V", "3a", 0, 0, 0.7904], ["O", "9b", 0.0047, 0.3146, 0.8827], ["O", "9b", 0.0296, 0.6346, 0.0543]]}}, "values": {"formation_energy_eV_per_atom": -3.134, "energy_above_hull_meV_per_atom": 66, "band_gap_eV": 0.61, "gap_is_direct": true, "least_direct_gap_eV": 0.61, "density_g_per_cm3": 5.83, "volume_Å3_per_atom": 12.22, "magnetic_order": "antiferromagnetic", "kind_of_order_is_decided_in_this_method": true, "net_moment_μB_per_formula_unit": 0.0, "dimensions_of_bonding": 3, "is_polar": true, "nearest_neighbours_Å": {"V–O": 2.0, "Zr–O": 2.08, "Ce–O": 2.31}, "neighbours": {"Ce": "6 O (3 at 2.31 and 3 at 2.55 Å) [CeO₆ octahedron, uneven bonds, angles 69 to 114°; 3 more O at 3.25 Å]", "Zr": "6 O (3 at 2.08 and 3 at 2.18 Å) [ZrO₆ octahedron, angles 76 to 108°]", "V1": "6 O (3 at 2.12 and 3 at 2.13 Å) [VO₆ octahedron, angles 78 to 97°]", "V2": "6 O (3 at 2.00 and 3 at 2.08 Å) [VO₆ octahedron, angles 81 to 97°]", "O1": "1 Zr at 2.08 Å, 2 V at 2.08 and 2.12 Å and 1 Ce at 2.55 Å", "O2": "2 V at 2.00 and 2.13 Å, 1 Zr at 2.18 Å and 1 Ce at 2.31 Å"}, "shortest_distances_of_other_pairs_Å": {"Zr–V": 2.99, "Ce–V": 3.19, "Ce–Zr": 3.79, "V–V": 3.9}, "lowest_mixture_of_other_formulas": [{"formula": "CeVO3", "space_group": "P2_1/c", "share_of_atoms": 0.5, "formation_energy_eV_per_atom": -3.247, "structure_is_from": "the Materials Project"}, {"formula": "ZrO2", "space_group": "P2_1/c", "share_of_atoms": 0.3, "formation_energy_eV_per_atom": -3.841, "structure_is_from": "the Materials Project"}, {"formula": "VO", "space_group": "Pmmn", "share_of_atoms": 0.2, "formation_energy_eV_per_atom": -2.125, "structure_is_from": "the Materials Project"}], "energy_above_that_mixture_meV_per_atom": 66}, "notes_on_the_results": {"notes": ["Through its 6 O, Ce shares a face with 1 V, edges with 3 V, and corners with 6 Zr and 3 V. Through its 6 O, Zr shares a face with 1 V, edges with 3 V, and corners with 6 Ce and 3 V. Through its 6 O, V1 shares a face with 1 Zr, edges with 3 Ce, and corners with 3 Zr and 6 V (V–O–V 136 to 150°). Through its 6 O, V2 shares a face with 1 Ce, edges with 3 Zr, and corners with 3 Ce and 6 V (V–O–V 136 to 150°).", "The formation energy is relative to Ce's fitted energy, ω-Zr (not its usual form), V's fitted energy and O₂'s fitted energy.", "Against the structure on which the magnetic orders were first compared, the lowest one's relaxation shifts atoms by up to 0.11 Å.", "Occupations of the f and d shells' natural orbitals, out of 1 for each spin, with U = 1 eV on Ce and 1 eV on V: Ce, majority 0.97, 0.05, 0.03 × 2, 0.02, 0.01 × 2 and minority 0.03, 0.02 × 2, 0.01 × 4; V1, majority 0.93 × 3, 0.17 × 2 and minority 0.14 × 2, 0.05 × 3; V2, majority 0.98 × 2, 0.24 × 2, 0.20 and minority 0.20 × 2, 0.09, 0.08 × 2."]}, "run_times": {"relaxation_and_ground_state": ["The learned potential PET-OMat, first guess at the structure, which DFT may not use (10 atoms): 10 s on 4 vCPUs (AMD EPYC).", "r²SCAN+U single point, 11 runs: from 21 s (20 atoms, 25 k-points, spin-polarised, light settings) to 1.7 min (10 atoms, 256 k-points, spin-polarised, light settings) on 4 vCPUs (Intel Xeon), summing to 13 min.", "r²SCAN+U single point, 16 runs (spin-polarised): from 33 s (20 atoms, 81 k-points, light settings) to 19 min (40 atoms, 64 k-points, light settings) on 16 vCPUs, summing to 61 min.", "r²SCAN+U search for the lowest filling of the orbitals, 2 runs (spin-polarised, light settings): 47 s (10 atoms, 25 k-points) and 81 s (20 atoms, 16 k-points) on 4 vCPUs (Intel Xeon).", "r²SCAN+U relaxation, 4 runs (spin-polarised): from 1.7 min (10 atoms, 162 k-points, 9 steps) to 8.0 min (10 atoms, 9×9×9 k-mesh, 9 steps) on 16 vCPUs (Intel Xeon), summing to 17 min.", "r²SCAN+U single point, with its SCF unconverged, 3 runs (20 atoms, spin-polarised): from 2.7 min (100 k-points, light settings) to 5.7 min (196 k-points) on 16 vCPUs (Intel Xeon), summing to 12 min.", "r²SCAN+U single point with band energies, 2 runs (20 atoms, 196 k-points, spin-polarised): 67 s (bands at 45 k-points) and 95 s (bands at 100 k-points) on 16 vCPUs (Intel Xeon).", "Together these used 26 vCPU-hours."]}}